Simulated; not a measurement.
{"formula": "Ca2La2MgTi3O12", "space_group": "P2_1/c", "property": "orbital make-up of the electronic states", "method": {"name": "r²SCAN, with Löwdin's projections of the states", "program": "our DFT code", "known_error": "In our tests on 61 crystals, our DFT code and VASP agreed within 0.05 eV on a centre and 1 point on a share nine times in ten, but another choice of orbitals often changes a share by 10 to 60% of itself, and typically moves a centre by 0.1 eV, or by 0.3 for an early metal's d and 0.7 for a metal's p."}, "notes": ["Our DFT code projects the states on free atoms' orbitals, made orthogonal by Löwdin's method, and our own script averages over energy, so counts and shares are approximate.", "A shell's centre is the mean energy of the middle 80% of its filled states, over all its element's atoms, and its marks are the means around their 10% and 90% points. Its count includes its share of the bonds, so a formally empty shell has one too.", "What a shell has below the lowest energy that is counted, as in the 2s bands of N, O and F, is left out, so its count can be short.", "Energies are from the valence-band top, and states are counted down to −12 eV. A shell may have gaps between its marks, so its centre is a mean and needn't be a level. Weight in a distant band can pull a mark far out, and the centre too.", "The shares of the highest filled and the lowest empty state are means over any states that are degenerate with them. Those within 0.3 eV can differ, since a flatter band nearby can outweigh that state.", "The rest of the states lies in shells that aren't named, such as most elements' outer s, or in no orbital, as between the atoms. Most metals' empty p shells aren't projected on, so their neighbours' counts and shares take in part of that weight.", "The empty d shell of Ca is projected on for the shares, and not for the counts.", "The d shells of Ca and La are wide enough to take in part of the neighbours' states, so their weight in the filled states can be too high.", "The f shell of La is empty in the free atom, so its count is mixed in from other states, and its weight in the filled states depends much on the projection.", "The remaining notes are on the crystal's structure and ground state.", "The gap in r²SCAN is typically 20 to 30% too narrow, by our tests."], "values": {"filled_shells": {"La 5d": {"electrons_per_atom": 1.2, "centre_eV": -2.47, "lower_mark_eV": -4.0, "upper_mark_eV": -0.9}, "La 4f": {"electrons_per_atom": 0.2, "centre_eV": -1.48, "lower_mark_eV": -3.3, "upper_mark_eV": -0.4}, "Ti 3d": {"electrons_per_atom": 2.0, "centre_eV": -3.41, "lower_mark_eV": -4.4, "upper_mark_eV": -1.7}, "O 2p": {"electrons_per_atom": 5.0, "centre_eV": -2.19, "lower_mark_eV": -4.1, "upper_mark_eV": -0.6}}, "shares_within_0.3_eV_of_the_valence_band_top_percent": {"O 2p": 91, "La 5d": 3, "La 4f": 2, "Ti 3d": 1, "the rest": 3}, "shares_within_0.3_eV_of_the_conduction_band_bottom_percent": {"Ti 3d": 91, "O 2p": 6, "Ca 3d": 1, "La 4f": 1, "La 5d": 1, "the rest": 1}, "shares_of_the_highest_filled_state_percent": {"O 2p": 92, "La 5d": 3, "La 4f": 1, "Ti 3d": 1, "the rest": 3}, "shares_of_the_lowest_empty_state_percent": {"Ti 3d": 94, "O 2p": 3, "Ca 3d": 1, "La 4f": 1, "La 5d": 1}}, "structure": {"cell": {"a": 15.545, "b": 5.456, "c": 5.51, "beta": 90.12}, "sites": [["Ca", "4e", 0.379, 0.007, 0.5423], ["La", "4e", 0.1189, 0.5097, 0.9731], ["Mg", "2a", 0, 0, 0], ["Ti", "2b", 0.5, 0, 0], ["Ti", "4e", 0.2565, 0.0019, 1.0089], ["O", "4e", 0.0172, 0.7063, 0.2061], ["O", "4e", 0.1357, 0.0672, 0.0083], ["O", "4e", 0.2364, 0.718, 0.2147], ["O", "4e", 0.2768, 0.215, 0.2823], ["O", "4e", 0.3786, 0.5797, 0.4787], ["O", "4e", 0.4799, 0.2124, 0.2876]], "relaxed_in": "r²SCAN", "starting_structure": "a calculated one from the Alexandria database"}, "ground_state": {"method": "r²SCAN", "program": "our DFT code", "energy_above_hull_meV_per_atom": 23, "magnetic_order": "none"}, "notes_on_the_results": {"notes": ["The remaining notes are on the crystal's structure and ground state.", "Another structure of this formula, one from the Materials Project in space group P1, lies 9 meV per atom below the crystal."]}, "run_times": {"this_property": ["Our DFT code, r²SCAN single point with density of states, 2 runs (40 atoms, 75 k-points, 400-point k-mesh for the density of states): 96 s to 1.8 min each on 16 vCPUs (AMD EPYC).", "Of these, the runs added for the analysis of the shells (methods run: r²SCAN) used 28 vCPU-minutes.", "Of these, the runs added for the analysis of the band edges (methods run: r²SCAN) used 26 vCPU-minutes.", "A calculation may also rest on runs that weren't added for it."]}}